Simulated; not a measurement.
{"formula": "Ba2FeInO6", "space_group": "P4/mmm", "property": "relaxed structure and formation energy", "method": {"name": "r²SCAN+U (U = 2.5 eV on Fe)", "program": "dft", "known_error": "On oxides and halides with a U in our tests, it missed measured formation enthalpies by 0.03 eV per atom and volumes by 1% on average. Its competing phases and elements may have used any of our builds. Put on one zero, their energies agreed within 0.13 meV per atom in nine of ten, but about one magnetic run in fifty ended in another state."}, "notes": ["A learned potential took the relaxation's first steps, and DFT finished it. No distortion of lower symmetry was looked for, except any that an order of spins or orbitals brings, so the crystal may be unstable against one.", "The hull is built from a list of measured and predicted phases of these elements, in the same method. Most of those were relaxed by a learned potential and then loosely by DFT, which in a few left the potential's cell as it was.", "The energies of the metals with a U, and of O₂, F₂ and Cl₂, each have a shift that is fitted to measured formation enthalpies.", "The states at the Fermi level are averaged over about 0.1 eV.", "A label such as O1 counts that element's sites, in the structure's order.", "The formation energy is relative to bcc Ba, Fe's fitted energy, tetragonal In and O₂'s fitted energy.", "Our list of phases has no other structure of this formula, so none was compared.", "r²SCAN+U can choose the wrong magnetic order, or give one to a crystal that really has none."], "caution": "Some of these results are doubtful; see the notes after them.", "values": {"formation_energy_eV_per_atom": -2.15, "energy_above_hull_meV_per_atom": 72, "band_gap_eV": 0.0, "states_at_fermi_level_per_eV_per_atom": 0.45, "unenhanced_sommerfeld_coefficient_mJ_per_K2_per_mol_of_atoms": 1.07, "density_g_per_cm3": 6.54, "volume_Å3_per_atom": 13.74, "magnetic_order": "ferromagnetic", "kind_of_order_is_decided_in_this_method": false, "net_moment_μB_per_formula_unit": 3.81, "dimensions_of_bonding": 3, "is_polar": false, "nearest_neighbours_Å": {"Fe–O": 1.82, "In–O": 2.05, "Ba–O": 2.85}, "neighbours": {"Ba": "12 O (4 at 2.85, 4 at 2.90 and 4 at 2.94 Å) [BaO₁₂ cuboctahedron]", "Fe": "6 O (2 at 1.82 and 4 at 2.05 Å, the nearest two 180° apart) [FeO₆ octahedron, uneven bonds]", "In": "6 O (4 at 2.05 and 2 at 2.27 Å)", "O1": "2 In at 2.05 Å (180° apart) and 4 Ba at 2.94 Å", "O2": "2 Fe at 2.05 Å (180° apart) and 4 Ba at 2.85 Å", "O3": "1 Fe at 1.82 Å, 1 In at 2.27 Å (Fe–O–In 180°) and 4 Ba at 2.90 Å"}, "shortest_distances_of_other_pairs_Å": {"Ba–Fe": 3.51, "Ba–In": 3.58, "Ba–Ba": 3.96}, "lowest_mixture_of_other_formulas": [{"formula": "BaFeO3", "space_group": "R3m", "share_of_atoms": 0.333, "formation_energy_eV_per_atom": -2.208}, {"formula": "Ba2FeInO5", "space_group": "Ima2", "share_of_atoms": 0.3, "formation_energy_eV_per_atom": -2.417, "structure_is_by_analogy": true}, {"formula": "BaO2", "space_group": "I4/mmm", "share_of_atoms": 0.2, "formation_energy_eV_per_atom": -2.186, "structure_is_from": "the Materials Project"}, {"formula": "In2O3", "space_group": "Ia-3", "share_of_atoms": 0.167, "formation_energy_eV_per_atom": -1.94, "structure_is_from": "the Materials Project"}], "energy_above_that_mixture_meV_per_atom": 72}, "structure": {"cell": {"a": 4.101, "c": 8.17}, "sites": [["Ba", "2g", 0, 0, 0.2425], ["Fe", "1c", 0.5, 0.5, 0], ["In", "1d", 0.5, 0.5, 0.5], ["O", "2e", 0, 0.5, 0.5], ["O", "2f", 0, 0.5, 0], ["O", "2h", 0.5, 0.5, 0.2224]], "relaxed_in": "r²SCAN+U (U = 2.5 eV on Fe)", "before_relaxation": {"source": "a calculated one from the Alexandria database", "space_group": "P4/mmm", "cell": {"a": 4.174, "c": 8.295}, "sites": [["Ba", "2g", 0, 0, 0.2429], ["Fe", "1c", 0.5, 0.5, 0], ["In", "1d", 0.5, 0.5, 0.5], ["O", "2e", 0, 0.5, 0.5], ["O", "2f", 0, 0.5, 0], ["O", "2h", 0.5, 0.5, 0.2253]]}}, "notes_on_the_results": {"notes": ["Through its 12 O, Ba shares faces with 6 Ba, 4 Fe and 4 In, and corners with 12 Ba. Through its 6 O, Fe shares faces with 8 Ba, and corners with 4 Fe (Fe–O–Fe 180°) and 2 In. Through its 6 O, In shares faces with 8 Ba, and corners with 2 Fe and 4 In (In–O–In 180°).", "The magnetic order is undecided, since the lowest states are too close to rank with confidence.", "Occupations of the d shells' natural orbitals, out of 1 for each spin, with U = 2.5 eV on Fe: Fe, majority 1.00 × 3, 0.91, 0.77 and minority 0.36, 0.25, 0.21 × 2, 0.14.", "The electrons with a U may settle in several states, and this is the lowest that a search found in this cell.", "The crystal comes out as a metal with its U, which suits insulators: a U favours moments, and an order of charges or orbitals that would open a gap can be missed."]}, "run_times": {"relaxation_and_ground_state": ["The learned potential PET-OMat, first guess at the structure, which DFT may not use (10 atoms): 11 s on 4 vCPUs (AMD EPYC).", "r²SCAN+U single point, 19 runs (spin-polarised): from 6 s (10 atoms, 75 k-points, light settings) to 63 s (20 atoms, 98 k-points, light settings) on 4 vCPUs, summing to 8.2 min.", "r²SCAN+U single point, 4 runs (spin-polarised): from 9 s (20 atoms, 96 k-points, light settings) to 18 s (40 atoms, 48 k-points, light settings) on 16 vCPUs (AMD EPYC), summing to 53 s.", "r²SCAN+U search for the lowest filling of the orbitals, 2 runs (10 atoms, 18 k-points, spin-polarised, light settings): 5 to 59 s each on 4 vCPUs (AMD EPYC).", "r²SCAN+U relaxation (10 atoms, 294 k-points, spin-polarised, 6 steps): 11 s on 16 vCPUs (AMD EPYC).", "r²SCAN+U single point (10 atoms, 192 k-points, light settings): 22 s on 4 vCPUs (Intel Xeon).", "r²SCAN+U single point with band energies (10 atoms, 648 k-points, bands at 160 k-points, spin-polarised): 13 s on 16 vCPUs (AMD EPYC).", "Together these used 60 vCPU-minutes."]}}